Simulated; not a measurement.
{"formula": "SrSb2F12", "space_group": "P-1", "property": "electronic permittivity and Born charges", "method": {"name": "HSE06 perturbation theory, with the ions held, on the structure from r²SCAN+rVV10", "program": "dft", "known_error": "In our tests of HSE06 on 19 crystals without moments, the electronic permittivity was typically 2% from the measured one, and at worst 35% too low."}, "notes": ["The indices and the reflectance, at normal incidence, hold well below the gap and above the vibrations, and the polarisability is by Clausius and Mossotti's relation. A single permittivity is a mean over directions, and the single index and the reflectance follow from the mean electronic permittivity. The principal indices are listed lowest first, and the birefringence is their spread.", "Tensors have x along a and y in the plane of a and b, and a Born tensor is that of the atom at its site's listed position, with a row for each direction of the field. An element's sites are numbered in the structure's order.", "The structure's stability wasn't tested in HSE06.", "The values leave out spin–orbit coupling.", "The remaining notes are on the crystal's structure and ground state.", "The gap of a halide in r²SCAN+rVV10 is typically 25 to 35% too narrow, by our tests."], "caution": "The crystal's structure or ground state is in some doubt; see the notes after the results.", "values": {"electronic_permittivity": 2.16, "refractive_index": 1.47, "principal_refractive_indices": [1.459, 1.464, 1.481], "birefringence": 0.022, "reflectance_below_the_gap": 0.036, "electronic_polarisability_Å3_per_formula_unit": 13.0, "electronic_permittivity_tensor": [[2.15, 0.01, -0.02], [0.01, 2.15, -0.03], [-0.02, -0.03, 2.16]], "born_charges_e": [{"site": "Sr", "mean": 2.57, "tensor": [[2.63, 0.02, -0.05], [0.1, 2.56, -0.06], [0.06, -0.09, 2.52]]}, {"site": "Sb", "mean": 4.18, "tensor": [[4.1, 0.07, -0.05], [0.03, 4.2, -0.07], [-0.14, -0.05, 4.25]]}, {"site": "F1", "mean": -0.91, "tensor": [[-0.83, -0.24, 0.13], [-0.24, -1.1, 0.13], [0.1, 0.05, -0.81]]}, {"site": "F2", "mean": -1.0, "tensor": [[-1.1, 0.1, 0.36], [0.14, -0.94, -0.08], [0.32, -0.07, -0.96]]}, {"site": "F3", "mean": -0.78, "tensor": [[-0.68, 0.06, -0.11], [0.07, -0.71, 0.17], [-0.11, 0.19, -0.96]]}, {"site": "F4", "mean": -0.96, "tensor": [[-0.86, -0.29, -0.22], [-0.32, -1.2, -0.28], [-0.17, -0.24, -0.82]]}, {"site": "F5", "mean": -0.81, "tensor": [[-0.92, 0.12, 0.16], [0.12, -0.67, -0.09], [0.2, -0.11, -0.83]]}, {"site": "F6", "mean": -1.01, "tensor": [[-1.02, 0.16, -0.26], [0.16, -0.87, 0.25], [-0.22, 0.28, -1.13]]}]}, "structure": {"cell": {"a": 4.785, "b": 4.815, "c": 8.762, "alpha": 100.92, "beta": 91.37, "gamma": 97.77}, "sites": [["Sr", "1a", 0, 0, 0], ["Sb", "2i", 0.4113, 0.3062, 0.7246], ["F", "2i", 0.1704, 0.9541, 0.717], ["F", "2i", 0.1295, 0.4531, 0.8615], ["F", "2i", 0.2404, 0.4049, 0.555], ["F", "2i", 0.3559, 0.3358, 0.2115], ["F", "2i", 0.3041, 0.8594, 0.3832], ["F", "2i", 0.4425, 0.7946, 0.0872]], "relaxed_in": "r²SCAN+rVV10", "starting_structure": "a guess, made by putting other elements into another crystal's structure, and relaxing or resizing it with learned potentials"}, "ground_state": {"method": "r²SCAN+rVV10", "program": "dft", "energy_above_hull_meV_per_atom": 0, "magnetic_order": "none"}, "notes_on_the_results": {"notes": ["Light that passes straight through the layers has indices of 1.464 and 1.470, which differ by 0.006.", "The remaining notes are on the crystal's structure and ground state.", "The crystal's relaxation moved far from the starting structure."]}, "run_times": {"this_property": ["HSE06 single point (15 atoms, 12 k-points): 14 s on 16 vCPUs (Intel Xeon).", "HSE06 DFPT permittivity and Born charges with their ground state (15 atoms, 12 k-points, further k-points of its own for the field's response): 32 s on 16 vCPUs (AMD EPYC).", "Together these used 12 vCPU-minutes."]}}